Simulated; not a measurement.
{"title": "Mg(C₅H₅)₂(g) → MgC₅H₅* + C₅H₅*, at two bonded surface atoms (bare In and bare N) on InN(11-20)", "sort": "dissociative adsorption", "process": "epitaxy on InN from the vapour, or its doping, pretreatment or contamination", "equation": "Mg(C₅H₅)₂(g) → MgC₅H₅* + C₅H₅*", "surface": "InN(11-20): the unreconstructed a-plane. It is clean. The site is two bonded surface atoms (In and N), which are bare. In the equation, * marks a group on the surface.", "molecules": ["magnesocene"], "series": [{"series": "dissociative adsorption, as the reaction changes (crystal: InN; face: (11-20); cover of the other sites: none; at two bonded surface atoms (bare In and bare N))", "what_changes": "the reaction", "here": "Mg(C₅H₅)₂(g) → MgC₅H₅* + C₅H₅*"}, {"series": "dissociative adsorption, as the crystal changes (reaction: Mg(C₅H₅)₂(g) → MgC₅H₅* + C₅H₅*; face: (11-20); cover of the other sites: none; site: two bonded surface atoms)", "what_changes": "the crystal", "here": "InN, at two bonded surface atoms (bare In and bare N)"}, {"series": "dissociative adsorption, as the face changes (reaction: Mg(C₅H₅)₂(g) → MgC₅H₅* + C₅H₅*; crystal: InN; cover of the other sites: none; at two bonded surface atoms (bare In and bare N))", "what_changes": "the face", "here": "(11-20)"}, {"series": "dissociative adsorption, as the site changes (reaction: Mg(C₅H₅)₂(g) → MgC₅H₅* + C₅H₅*; crystal: InN; face: (11-20); cover of the other sites: none)", "what_changes": "the site", "here": "at two bonded surface atoms (bare In and bare N)"}], "method": {"slab": "The slab has 5 atomic layers, and was built at the bulk's r²SCAN+rVV10 lattice constants. Its lowest layer is held, as is the underside's ending of H. The top's reconstruction and cover were chosen, and weren't tested against others. For this record DFT relaxed all but the 32 held atoms of the slab's 96 (In₄₀N₄₀H₁₆), in a periodic cell of 12.25 by 11.41 Å at 90° (1.40 nm²) that is 27.5 Å high.", "dft": "Plane-wave PAW DFT in our DFT code, with a cutoff of 510 eV (around which the plane waves fade out), a 2×2 mesh of k-points shifted from Γ by 0.5 and 0.5 of a step, Gaussian smearing of 0.02 eV and a dipole correction. Each gas is one molecule in a box, at the same cutoff. Structures were converged on r²SCAN+rVV10's own forces, to 0.03 eV/Å unless a doubt says otherwise, by our optimiser, in which a learned potential only chooses the next point. Each energy is then a single point with a search for lower electronic states, magnetic ones included. The values in HSE06-D3(BJ), rev-vdW-DF2, RPBE and ωB97M-V are such single points on r²SCAN+rVV10's structures, and not those methods' own minima or saddles. RPBE has no dispersion term, so can put a state that dispersion binds, as it does a large adsorbed molecule, far too high.", "search": "Paths were searched with the potential PET-MAD (PET-MAD-S 1.6, learned from r²SCAN without spin), with D3(BJ) added. From 2 choices of reacting atoms it relaxed 80 poses with the bonds half made, tried to climb from 16 of them to saddles, and drove the bonds from 26 other starts, and found 10 paths, repeats included. The choices were of these sorts: MgC₅H₅ goes to the In atom and C₅H₅ to the N atom; MgC₅H₅ goes to the N atom and C₅H₅ to the In atom. One of the lowest paths was then tried in DFT. A lower path, or another reaction altogether, may exist. Any barrier between the gas and the path's start wasn't searched for in DFT.", "warnings": "The optimiser's points go through the program's interface for dynamics, which can warn of a trajectory's energy whenever the search jumps to an unrelated structure. A real change of electronic state at a given structure shows against its single point, and is then listed as a doubt."}, "known_errors": ["This sort of step missed our check against measurements. Against 3 measured activation energies of hydrides' and HCl's sticking on Si(001) and Ge(001), with zero-point terms added and the lowest of our mechanisms for each, r²SCAN+rVV10 was off by 0.33 eV on average (98% of their mean size), and too low in each. On the same structures the error was 0.26 eV (77%) in HSE06-D3(BJ), 0.21 eV (62%) in rev-vdW-DF2, 0.19 eV (57%) in RPBE. An apparent activation energy of sticking is only a rough measure of the saddle's energy from the gas.", "In 94 random steps of this kind, a second search with two to four times the tries found a path more than 0.1 eV lower, or one with no barrier, in 6, where barriers averaged 1.0 eV. Six slower ones hadn't ended, and neither search can find a mechanism that wasn't among its routes.", "On our structures, mostly of non-metals, VASP's single points repeated 133 of r²SCAN+rVV10's barriers to 0.008 eV on average (1% of their mean size), and 159 reaction energies to 0.012 eV (1%). A finer k-mesh moved such values by under 0.01 eV on average (under 1%), and by 0.17 eV at most.", "Energies are electronic ones, extrapolated to no smearing, with no zero-point, thermal or entropy terms and no spin–orbit coupling. They hold for this slab and coverage, and the slab's size wasn't varied for this case."], "doubts": ["Some of these results are doubtful; see the notes after them."], "reacting_bonds": {"site_and_mechanism": "MgC₅H₅ goes to the N atom and C₅H₅ to the In atom", "bonds_to_form": ["Mg97–N7", "C98–In10"], "bonds_to_break": ["Mg97–C98", "Mg97–C99", "Mg97–C100", "Mg97–C101", "Mg97–C102"]}, "outcome": "No saddle was found, and the barrier is unknown. The atoms were dragged into the product's bonding, and fell out of it when they were let go.", "values": [{"quantity": "barrier", "definition": "No saddle was found, in r²SCAN+rVV10. The other methods didn't test that.", "eV": null}, {"quantity": "reaction energy to the lowest product found"}], "states": {"about": "All of these are r²SCAN+rVV10's, unless a key names another method. An atom's number is its place in the cell, and a bonded neighbour is any atom within about 1.3 times the sum of the covalent radii, which at a saddle can be a mere contact. Energies count from the surface before the step, with any arriving gas far away. A slab's gap and edges are those of the whole thin slab at its k-points, surface states and underside included, so they aren't the material's own. Those points omit Γ, so they can overstate even the slab's gap, and serve only to compare states. Where a molecule has no bound empty level, its LUMO is a state of its box. The dipole is the whole cell's, and is positive where its positive end is on top.", "in_order": [{"state": "the surface before the step", "is": "a minimum", "bonded_neighbours_Å": {"N7": "In5 2.06, In10 2.08, In25 2.14", "In10": "N12 2.06, N7 2.08, N24 2.14"}, "bader_charges_e": {"N7": -1.43, "In10": 1.43}, "gap_eV": {"r²SCAN+rVV10": 1.49, "HSE06-D3(BJ)": 2.12}, "band_edges_from_the_vacuum_eV": {"r²SCAN+rVV10": {"highest_filled": -5.57, "lowest_empty": -4.07}, "HSE06-D3(BJ)": {"highest_filled": -5.9, "lowest_empty": -3.78}}, "dipole_e_Å": 0.39}, {"state": "the arriving gas", "is": "a molecule of MgC₁₀H₁₀", "lengths_Å": {"Mg97–C98": 2.32, "Mg97–C99": 2.32, "Mg97–C100": 2.32, "Mg97–C101": 2.32, "Mg97–C102": 2.32}, "bonded_neighbours_Å": {"Mg97": "10 C at 2.32 to 2.32", "C98": "H103 1.08, C102 1.42, C99 1.42, Mg97 2.32", "C99": "H104 1.08, C100 1.42, C98 1.42, Mg97 2.32", "C100": "H105 1.08, C99 1.42, C101 1.42, Mg97 2.32", "C101": "H106 1.08, C102 1.42, C100 1.42, Mg97 2.32", "C102": "H107 1.08, C98 1.42, C101 1.42, Mg97 2.32"}, "bader_charges_e": {"Mg97": 1.71, "C98": -0.2, "C99": -0.2, "C100": -0.2, "C101": -0.2, "C102": -0.2}, "homo_lumo_gap_eV": {"r²SCAN+rVV10": 5.24, "HSE06-D3(BJ)": 5.37}}, {"state": "the path's start", "is": "a minimum", "energy_eV": -2.08, "lengths_Å": {"Mg97–N7": 2.05, "C98–In10": 2.81, "Mg97–C98": 3.16, "Mg97–C99": 3.58, "Mg97–C100": 3.21, "Mg97–C101": 2.43, "Mg97–C102": 2.39}, "bonded_neighbours_Å": {"N7": "Mg97 2.05, In5 2.10, In10 2.17, In25 2.18", "In10": "N12 2.10, N24 2.17, N7 2.17, C99 2.36", "Mg97": "N7 2.05, C108 2.32, C109 2.34, C102 2.39, C112 2.40, C110 2.42, C101 2.43, C111 2.46", "C98": "H103 1.08, C102 1.39, C99 1.43", "C99": "H104 1.09, C100 1.43, C98 1.43, In10 2.36", "C100": "H105 1.08, C101 1.39, C99 1.43", "C101": "H106 1.08, C100 1.39, C102 1.44, Mg97 2.43", "C102": "H107 1.08, C98 1.39, C101 1.44, Mg97 2.39"}, "bader_charges_e": {"N7": -1.67, "In10": 1.51, "Mg97": 1.7, "C98": -0.09, "C99": -0.26, "C100": -0.07, "C101": -0.23, "C102": -0.25, "sum over the atoms from the gas": 0.2}, "gap_eV": {"r²SCAN+rVV10": 1.41, "HSE06-D3(BJ)": 2.07}, "dipole_e_Å": 0.46, "other_bonds_since_the_reactants": "In10–C99 formed"}, {"state": "the path's end", "is": "no minimum, but the point to which the atoms were dragged", "energy_eV": -1.9, "lengths_Å": {"Mg97–N7": 2.02, "C98–In10": 2.66, "Mg97–C98": 3.47, "Mg97–C99": 3.94, "Mg97–C100": 3.61, "Mg97–C101": 2.84, "Mg97–C102": 2.73}, "other_bonds_since_the_reactants": "In10–C99 formed"}]}, "structures": {"about": "Positions in Å of the reacting groups and the atoms that hold them, with the vacuum along +z. The slab is periodic in its plane, so two bonded atoms may be printed a cell apart. The minima and saddles are r²SCAN+rVV10's.", "the path's start": "In5 5.33 2.99 14.32; N7 5.15 5.06 14.65; In10 7.17 5.84 14.55; N12 7.18 7.93 14.49; N24 8.14 5.05 12.78; In25 4.09 5.74 12.87; Mg97 4.66 5.20 16.64; C98 7.54 6.35 17.29; C99 8.24 5.31 16.59; C100 7.64 4.07 16.96; C101 6.59 4.33 17.83; C102 6.52 5.76 18.04; H103 7.76 7.40 17.24; H104 9.23 5.41 16.15; H105 7.94 3.10 16.60; H106 6.00 3.58 18.35; H107 5.88 6.27 18.75; C108 2.52 6.06 16.89; C109 2.38 4.68 16.54; C110 2.87 3.91 17.62; C111 3.29 4.79 18.64; C112 3.07 6.11 18.19; H113 2.22 6.92 16.31; H114 2.03 4.20 15.63; H115 2.88 2.83 17.66; H116 3.72 4.51 19.59; H117 3.27 7.02 18.75"}, "notes_on_the_results": {"doubts": ["The path's start is a minimum at -2.08 eV in r²SCAN+rVV10, in which Mg97–C98, Mg97–C99 and Mg97–C100 parted already. No saddle was located for that, and the path covers only the way on from there."]}, "run_times": ["relaxations with the learned potential PET-MAD and D3(BJ) (96 atoms): 22 s on 8 vCPUs (Intel Xeon).", "search for the step's paths with the learned potential PET-MAD and D3(BJ) (117 atoms): 4,922 s on 16 vCPUs (AMD EPYC).", "r²SCAN+rVV10 relaxation in our DFT code, with the learned potential PET-MAD choosing the steps, 5 runs (96 to 117 atoms): 142 to 539 s each on 16 vCPUs (AMD EPYC, Intel Xeon).", "r²SCAN+rVV10 single point in our DFT code, with a search for lower electronic states, 7 runs (96 to 117 atoms): 158 to 196 s each on 16 vCPUs (AMD EPYC, Intel Xeon).", "r²SCAN+rVV10 relaxation of a molecule in our DFT code, with the learned potential PET-MAD choosing the steps (21 atoms): 46 s on 8 vCPUs (AMD EPYC).", "r²SCAN+rVV10 single point of a molecule in our DFT code, with a search for lower electronic states (21 atoms): 45 s on 8 vCPUs (AMD EPYC).", "r²SCAN+rVV10 search for saddles and their ends in our DFT code, with the learned potential PET-MAD choosing the steps (117 atoms): 2,515 s on 16 vCPUs (Intel Xeon).", "rev-vdW-DF2 single point of a molecule in our DFT code, with a search for lower electronic states (21 atoms): 21 s on 8 vCPUs (AMD EPYC).", "RPBE single point of a molecule in our DFT code, with a search for lower electronic states (21 atoms): 12 s on 8 vCPUs (AMD EPYC).", "HSE06-D3(BJ) single point of a molecule in our DFT code, with a search for lower electronic states (21 atoms): 11 s on one H200.", "ωB97M-V single point of a molecule in our DFT code, with a search for lower electronic states (21 atoms): 17 s on one H200.", "rev-vdW-DF2 single point in our DFT code, with a search for lower electronic states, 3 runs (96 to 117 atoms): 82 to 130 s each on 16 vCPUs (AMD EPYC).", "RPBE single point in our DFT code, with a search for lower electronic states, 3 runs (96 to 117 atoms): 72 to 279 s each on 16 vCPUs (AMD EPYC, Intel Xeon).", "HSE06-D3(BJ) single point in our DFT code, with a search for lower electronic states, 3 runs (96 to 117 atoms): 1,128 to 1,186 s each on 16 vCPUs (Intel Xeon).", "ωB97M-V single point in our DFT code, with a search for lower electronic states, 2 runs (96 to 117 atoms): 2,891 to 2,922 s each on 16 vCPUs (AMD EPYC).", "r²SCAN+rVV10 force constants by finite differences in our DFT code (21 atoms): 207 s on 8 vCPUs (AMD EPYC).", "r²SCAN+rVV10 force constants by finite differences in our DFT code, 2 runs (96 to 117 atoms): 1,081 to 2,928 s each on 16 vCPUs (Intel Xeon).", "search for the lowest product with the learned potential PET-MAD and D3(BJ) (117 atoms): 488 s on 16 vCPUs (AMD EPYC)."]}